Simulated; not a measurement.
{"formula": "Ba4La3F17", "space_group": "P1", "property": "point defect", "of": {"defect": "interstitial H"}, "method": {"name": "HSE06 supercell at one k-point, with the atoms held where r²SCAN left them after a search in PBEsol, and corrected for its size", "program": "VASP 6.6.1, with our DFT code for the band gap and the permittivities, and pydefect 0.10.1 for the correction", "known_error": "Hydrogen's levels were 0.09 eV from measured ones on average in eight semiconductors, though in wide gaps it came out deep where a shallow state is also seen."}, "notes": ["Charges from +1 to −3 were calculated, in a supercell of 48 atoms whose images lie 9.6 Å apart. There, at one mean-value k-point, away from Γ, VASP relaxed 18 defect structures with PBEsol, and then, with r²SCAN, the best at each charge that the defect held. A relaxation stops, often at its first step in the second functional, once it is predicted to gain under 4 meV more in the first or 8 meV in the second, and that gain is counted. One that runs out of steps may have up to 50 meV left. The size correction (after Kumagai and Oba) uses a static permittivity of 13.8 to 17.8 by axis.", "The study in r²SCAN has these doubts. A charge more negative than −1 would be unusual for this defect, and isn't counted. Its last electrons may be trapped on the host's atoms beside it. Whether a charge more negative than −1 is stable isn't known, since that turns on an energy that this method can't give. The hybrid ran only on its structures, so a level beside a charge of −2 isn't settled here either.", "Only its likeliest places were calculated, so a lower one may have been missed. Only the nearest neighbours are listed, so longer bonds may be left out.", "The remaining notes are on the crystal's structure and ground state.", "The gap of a halide in r²SCAN is typically 25 to 35% too narrow, by our tests."], "caution": "Some of these results are doubtful; see the notes after them.", "values": {"host_band_gap_eV": 8.28, "stable_charges": [1, -1], "further_charges_may_be_stable": true, "transition_levels": [{"charges": "+1/-1", "above_valence_band_eV": 4.9, "below_conduction_band_eV": 3.38}]}, "structure": {"cell": {"a": 9.575, "b": 9.58, "c": 9.618, "alpha": 73.19, "beta": 72.69, "gamma": 72.92}, "sites": [["Ba", "1a", 0, 0, 0], ["Ba", "1a", 0.0385, 0.6337, 0.7905], ["Ba", "1a", 0.4296, 0.8388, 0.6953], ["Ba", "1a", 0.4717, 0.473, 0.4725], ["Ba", "1a", 0.6248, 0.7884, 0.0478], ["Ba", "1a", 0.6755, 0.4254, 0.8497], ["Ba", "1a", 0.7802, 0.0441, 0.6344], ["Ba", "1a", 0.8422, 0.6804, 0.425], ["La", "1a", 0.1157, 0.2763, 0.5822], ["La", "1a", 0.1969, 0.8938, 0.3498], ["La", "1a", 0.2624, 0.5638, 0.1227], ["La", "1a", 0.3387, 0.2129, 0.9074], ["La", "1a", 0.5791, 0.1249, 0.2713], ["La", "1a", 0.9097, 0.3534, 0.1942], ["F", "1a", 0.0092, 0.5758, 0.116], ["F", "1a", 0.0648, 0.2899, 0.9604], ["F", "1a", 0.0849, 0.7787, 0.2252], ["F", "1a", 0.1178, 0.0472, 0.5296], ["F", "1a", 0.1815, 0.4914, 0.3946], ["F", "1a", 0.1888, 0.762, 0.9057], ["F", "1a", 0.2053, 0.3045, 0.1642], ["F", "1a", 0.2261, 0.0891, 0.7778], ["F", "1a", 0.2441, 0.3903, 0.6911], ["F", "1a", 0.2735, 0.992, 0.0828], ["F", "1a", 0.2805, 0.7198, 0.5664], ["F", "1a", 0.3502, 0.4618, 0.9009], ["F", "1a", 0.3792, 0.6889, 0.2481], ["F", "1a", 0.3842, 0.199, 0.4781], ["F", "1a", 0.4348, 0.9413, 0.3254], ["F", "1a", 0.4749, 0.6575, 0.9536], ["F", "1a", 0.4844, 0.3915, 0.19], ["F", "1a", 0.518, -0.0018, 0.8255], ["F", "1a", 0.541, 0.149, 0.03], ["F", "1a", 0.5613, 0.2816, 0.7122], ["F", "1a", 0.5984, 0.5975, 0.5995], ["F", "1a", 0.6526, 0.9442, 0.4826], ["F", "1a", 0.6977, 0.2483, 0.3842], ["F", "1a", 0.7101, 0.566, 0.2821], ["F", "1a", 0.7242, 0.748, 0.7438], ["F", "1a", 0.7579, 0.9072, 0.1907], ["F", "1a", 0.7814, 0.2275, 0.0888], ["F", "1a", 0.8076, 0.5287, 0.9924], ["F", "1a", 0.8703, 0.8792, 0.8751], ["F", "1a", 0.8996, 0.1917, 0.7596], ["F", "1a", 0.9351, 0.4864, 0.6631], ["F", "1a", 0.9318, 0.3595, 0.4335], ["F", "1a", 0.9867, 0.0822, 0.2741], ["F", "1a", 0.9857, 0.8138, 0.5294]], "relaxed_in": "r²SCAN", "starting_structure": "a guess, made by putting other elements into another crystal's structure, and relaxing or resizing it with learned potentials"}, "ground_state": {"method": "r²SCAN", "program": "our DFT code", "energy_above_hull_meV_per_atom": 0, "magnetic_order": "none"}, "notes_on_the_results": {"notes": ["VASP then ran HSE06 on five of the defect's structures and on the perfect cell, with the atoms held. Those are the states that were stable in r²SCAN or might become so, and the hybrid hasn't tested any other charge. The valence-band top is the perfect cell's highest level, moved by r²SCAN's step from its k-point to the true top, and the gap of 8.3 eV is HSE06's by our DFT code.", "As the Fermi level rises through the gap, the defect's charge seems to go from +1 to −1, then −2, then −3. (+1/−1) lies 4.90 eV above the valence-band top and 3.38 eV below the conduction-band bottom. It takes more than one electron at once (negative U), and there the charge 0 lies 1.10 eV higher. (−1/−2) isn't settled, and came out 7.88 eV above the valence-band top and 0.39 eV below the conduction-band bottom. (−2/−3) isn't settled, and came out 8.00 eV above the valence-band top and 0.28 eV below the conduction-band bottom.", "Counting from the valence-band top, the study from r²SCAN's energies, in the same gap, has (+1/−1) at 4.72 eV; (−1/−2) at 7.75 eV; (−2/−3) at 7.87 eV. Not all of that study's levels are settled.", "At a charge of +1, it has 2 F at 1.10 to 1.19 Å, and one F atom has moved 0.9 Å towards it. At a charge of −1, it has 3 La at 2.47 to 2.55 Å and 4 F at 2.52 to 2.65 Å. At a charge of −2, with one unpaired electron and 81% of the atoms' spin on three La, it has 3 La at 2.37 to 2.69 Å, 4 F at 2.43 to 2.83 Å and 1 Ba at 2.67 Å, and one F atom has moved 0.8 Å away from it. At a charge of −3, it has 2 La at 2.39 to 2.43 Å, 3 F at 2.50 to 2.59 Å and 1 Ba at 2.58 Å, and one F atom has moved 1.7 Å away from it.", "Much of the conduction-band bottom lies on La, whose 4f levels r²SCAN misplaces, so the defect's levels are less sure than usual. That near the conduction-band bottom, and at so high a charge, (−2/−3) may not lie in the gap at all, given the error of the correction for the cell's size.", "HSE06 often makes so wide a gap too narrow, by a few tenths of an eV or, in the widest, by over 2 eV, so levels may lie further from one edge or both than is given, and one just inside the true gap may be missed."]}, "run_times": {"this_property": ["Our DFT code, r²SCAN single point (48 atoms, 12 k-points): 8 s on 16 vCPUs (AMD EPYC).", "Our DFT code, HSE06 single point with band energies (48 atoms, 8 k-points, bands at 1 k-point): 7.0 min on 32 vCPUs (Intel Xeon).", "Our DFT code, r²SCAN single point with band energies (48 atoms, 3×3×3 k-mesh, bands at 4 k-points): 21 s on 16 vCPUs (Intel Xeon).", "Our DFT code, r²SCAN DFPT Γ-point phonons, permittivity and Born charges with their ground state (48 atoms, 12 k-points, further k-points of its own for the field's response): 6.0 min on 16 vCPUs (Intel Xeon).", "pydefect, finite-size charge corrections, 24 runs: 2 to 3 s each on 4 vCPUs, summing to 58 s.", "Its runs, timed or not, include those on the perfect crystal, and the semilocal search for the defect's structures."]}}